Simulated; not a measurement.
{"formula": "Np4PuS10", "space_group": "I4/m", "property": "Mössbauer parameters", "of": {"nucleus": "237Np"}, "method": {"name": "r²SCAN", "program": "dft", "known_error": "In our tests its isomer shifts missed 6 measured ones by 6 mm/s on average, of a range of 92."}, "notes": ["The parameters are for atoms at rest. They are calculated with harder PAW data than usual. Velocities are for the γ ray of 59.54 keV. The coupling is eQVzz, for the ground level's tabulated quadrupole moment Q of +3886 mb (Stone, IAEA, INDC(NDS)-0833, 2021).", "The isomer shift is against NpAl₂, from the density at the nucleus by a straight line that is fitted to the measured shifts of 6 sites. So few sites, of which only one is in a metal, make the known error itself unsure. The one of Np(VI) was missed by 16 mm/s when it was left out of the fit. We haven't compared this nucleus's calculated couplings with measured ones.", "Spin–orbit coupling is left out, which can move the gradients at and beside Np and Pu. In our tests it moved some heavy elements' by next to nothing, and Bi's in Bi₂Se₃ by over half.", "The gradients are those of the magnetic state, whose order, uneven filling of the orbitals or slight distortion can give a site a gradient or an asymmetry that the structure's symmetry forbids.", "The remaining notes are on the crystal's structure and ground state.", "A partly filled 5f shell has several states in r²SCAN, and a calculation can end in one that is up to 0.1 eV per atom above the lowest, with another gap and another ranking of the magnetic orders.", "The ground state's moments on neptunium and plutonium are the spins alone, without the orbital moments that spin–orbit coupling brings. The real moments on neptunium and plutonium, and their order, may be quite different, or they may vanish.", "r²SCAN puts the filled 5f levels of neptunium and plutonium too high and the empty ones too low, so the real gap may be much wider than r²SCAN's.", "r²SCAN can choose the wrong magnetic order, or give one to a crystal that really has none."], "caution": "The crystal's structure or ground state is in some doubt; see the notes after the results.", "values": {"sites": {"Np": {"isomer_shift_mm_per_s": 3, "quadrupole_coupling_mm_per_s": null}}}, "structure": {"cell": {"a": 10.236, "c": 6.523}, "sites": [["Np", "8h", 0.2001, 0.3994, 0], ["Pu", "2a", 0, 0, 0], ["S", "4d", 0, 0.5, 0.25], ["S", "16i", 0.0999, 0.1995, 0.2512]], "relaxed_in": "r²SCAN", "starting_structure": "a calculated one from the Alexandria database"}, "ground_state": {"method": "r²SCAN", "program": "dft", "energy_above_hull_meV_per_atom": 24, "magnetic_order": "ferromagnetic", "kind_of_order_is_decided_in_this_method": false}, "notes_on_the_results": {"notes": ["At Np the calculation gives a quadrupole coupling eQVzz of +2.31 mm/s, from Vzz = +1.18 at right angles to c and η = 0.81, with Vzz in 10²¹ V/m².", "No quadrupole coupling is given as a value, since the f shell may be partly filled, and this calculation can't be relied on for which of its orbitals are filled.", "No hyperfine field is given, since at Np it usually comes mostly from the 5f electrons' orbital moment, which needs spin–orbit coupling.", "The remaining notes are on the crystal's structure and ground state.", "The magnetic order is undecided, since the lowest states are too close to rank with confidence.", "The gap depends on the order: in r²SCAN and on the same k-points, another state, with opposed spins and no net moment, has a gap that is 0.34 eV wider."]}, "run_times": {"this_property": ["r²SCAN single point with electric field gradients (15 atoms, 192 k-points, spin-polarised, 800 eV cutoff): 3.9 min on 16 vCPUs (Intel Xeon)."]}}